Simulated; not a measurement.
{"material": "amorphous Hf₇₅Sr₁₉Al₆ oxynitride with 28% N", "nominal_atomic_percent": {"Al": 2.34, "Hf": 29.28, "N": 17.07, "O": 43.89, "Sr": 7.42}, "how_its_cells_were_made": "The learned potential PET-MAD-S 1.6 cooled 6 melts of about 102 atoms (starting temperature 4400 to 4500 K) at 98 to 99 K/ps, with its pressure corrected to DFT's, to 45% of their starting temperature, and then to 300 K in a few ps. VASP, in r²SCAN+rVV10 without spin, then relaxed each glass's atoms and volume at 0 K. Springs kept the hot anions from pairing. So fast a quench leaves more disorder than a real glass has, and the composition may really crystallise or unmix.", "cell": "Number 6 of 6. One cell's values scatter about the glass's.", "atoms_in_the_cell": {"Al": 3, "Hf": 29, "N": 17, "O": 44, "Sr": 7}, "structure": {"method": "A learned potential's quench, last relaxed in r²SCAN+rVV10 by our DFT code.", "cubic_cell_side_angstrom": 11.112, "positions_angstrom": {"Al": [[2.91, 2.62, 6.11], [5.83, 2.92, 1.95], [6.3, 7.13, 1.43]], "Hf": [[9.18, 3.2, 4.31], [3.53, 5.6, 5.12], [5.57, 2.88, 4.91], [5.9, 10.75, 2.71], [8.66, 1.42, 1.1], [6.93, 5.72, 4.34], [0.19, 4.84, 6.05], [7.87, 8.39, 7.13], [4.62, 4.93, 7.88], [8.44, 10.96, 4.67], [0.57, 1.81, 0.16], [8.94, 0.31, 9.05], [8.81, 8.16, 2.37], [8.17, 4.62, 1.2], [9.53, 8.31, 9.95], [0.35, 7.32, 1.14], [0.06, 1.51, 6.13], [1.6, 6.54, 8.36], [2.08, 3.07, 8.93], [3.14, 2.35, 2.82], [0.63, 0.62, 3.11], [6.54, 9.68, 10.42], [0.29, 4.3, 2.12], [6.94, 6.17, 9.79], [3.25, 7.84, 2.84], [5.79, 8.62, 4.74], [3.05, 10.82, 4.91], [4.14, 8.3, 7.93], [10.57, 4.96, 10.05]], "N": [[6.49, 10.51, 4.81], [5.63, 4.67, 5.98], [10.18, 3.18, 6.27], [0.85, 3.75, 10.85], [7.15, 2.76, 0.76], [2.06, 1.24, 10.07], [9.88, 8.55, 0.75], [1.2, 2.44, 2.17], [0.13, 6.9, 9.99], [3.42, 6.58, 6.98], [7.67, 6.28, 2.48], [4.12, 9.47, 3.72], [7.26, 7.89, 11.05], [3.72, 3.64, 4.28], [3.9, 3.0, 7.89], [7.81, 9.64, 8.75], [9.42, 3.22, 2.22]], "O": [[7.77, 0.4, 2.65], [6.49, 3.89, 3.3], [2.25, 6.88, 4.28], [1.08, 10.42, 4.81], [10.16, 5.48, 0.96], [5.35, 10.63, 0.79], [2.38, 8.34, 8.96], [1.86, 8.62, 1.61], [8.51, 4.88, 5.18], [7.46, 7.46, 5.22], [4.96, 6.72, 4.05], [2.87, 5.11, 9.22], [4.52, 7.39, 1.37], [4.25, 1.34, 5.63], [4.21, 3.16, 1.26], [1.65, 1.86, 7.32], [1.85, 1.7, 4.81], [6.65, 8.73, 2.66], [0.31, 6.74, 6.79], [10.46, 9.94, 9.47], [10.14, 1.22, 4.33], [8.42, 6.93, 8.44], [7.4, 1.45, 8.36], [10.5, 7.23, 2.93], [9.03, 9.62, 6.14], [8.55, 4.82, 10.23], [4.85, 9.83, 9.28], [9.41, 9.64, 3.57], [1.69, 5.78, 1.77], [10.26, 0.53, 7.5], [7.6, 2.09, 5.16], [5.86, 8.69, 6.8], [6.21, 5.48, 0.48], [3.37, 9.9, 6.68], [9.8, 1.72, 10.4], [0.46, 4.57, 8.27], [2.06, 4.29, 6.1], [2.67, 0.33, 2.77], [11.03, 4.48, 4.08], [5.23, 1.59, 3.04], [6.22, 4.4, 8.96], [10.66, 0.44, 1.49], [5.27, 6.87, 8.94], [7.84, 0.06, 10.9]], "Sr": [[3.12, 10.14, 0.12], [7.96, 3.61, 7.4], [5.68, 2.21, 9.97], [3.62, 5.33, 0.37], [1.35, 10.58, 8.32], [11.07, 8.32, 4.95], [5.7, 0.09, 7.22]]}}, "density": {"method": "The volume that VASP's r²SCAN+rVV10 gave after the learned potential's quench.", "known_error": "It was 4% from the measured density (root mean square) in 45 oxide glasses and dense films.", "g_per_cm3": 8.25}, "thermal_conductivity": {"method": "Calculated by the harmonic theory of Allen and Feldman, in r²SCAN+rVV10 without spin, by our plane-wave PAW DFT code. That relaxed the cell's atoms again at its volume, to 0.003 eV/Å, and found its force constants by perturbation theory, at 500 eV and Γ. They were interpolated to 4×4×4 wavevectors, with the long-ranged forces of the Born charges. A mode's diffusivity sums its couplings to the others by the heat flux, and we gave that sum's delta function a Gaussian's standard deviation of 1.1 meV, which is four spacings of the lower half of the modes. The modes have Bose–Einstein statistics, and the structure is frozen at every temperature. Anharmonicity, the long free paths of sound waves, any electrons' heat and a film's interfaces are left out.", "known_error": "It usually reads low, and it failed its check on films. For about 55 bulk oxide glasses at room temperature, it gave a median 0.8 of the measured value, and 0.65 to 1.1 for eight in ten. About a quarter of those were measured as diffusivities, which we multiplied by our own heat capacities. For 19 oxide and nitride films the median was 0.8 too, but that range was 0.5 to 1.6, and it predicted the changes between one laboratory's films no better than assuming none. In–Zn and In–Ga–Zn oxides read 0.45 to 0.75, and no oxide of Hf or Zr could be checked. Other temperatures are nearly unchecked, and the cold values can be much lower still, as Si₃N₄'s was at 100 K.", "at_300_k_w_per_m_k": 0.697, "along_x_y_and_z_at_300_k_w_per_m_k": [0.716, 0.69, 0.684], "by_temperature_w_per_m_k": {"100 K": 0.371, "150 K": 0.491, "200 K": 0.582, "250 K": 0.649, "300 K": 0.697, "400 K": 0.757, "500 K": 0.79, "600 K": 0.81}}, "dielectric_response": {"method": "Perturbation theory in r²SCAN+rVV10 by our DFT code, on a shifted 2×2×2 mesh, with the ions' part from the harmonic modes at Γ. One soft mode can dominate that part in a cell.", "known_error": "These weren't themselves checked against measurements. In 356 oxide cells both constants were a median 2% above those of a method in VASP, whose static constant erred by about 25% against measured oxides. That one was 1.6 to 1.8 times too high for five of nine films with much La or Zr, and only 0.4 to 0.6 of the four highest measured constants, those of Nb₂O₅, SrTa₂O₆, LaLuO₃ and a bismuth borate.", "electronic_dielectric_constant": 4.63, "static_dielectric_constant": 18.4, "mean_born_charges_e": {"Al": 2.77, "Hf": 4.62, "N": -2.99, "O": -2.51, "Sr": 2.67}}, "run_times": ["r²SCAN+rVV10 relaxation, perturbation theory with a field and Allen–Feldman sums in our DFT code (100 atoms): 879 s on 16 vCPUs (AMD EPYC)."]}